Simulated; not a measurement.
{"formula": "LiVP2O7", "space_group": "P2_1", "property": "lattice thermal conductivity", "of": {"temperature_K": 300}, "method": {"name": "the phonons' Boltzmann equation with three-phonon, four-phonon and isotope scattering but none by spins, and wave-like tunnelling between branches, on forces from r²SCAN+U", "program": "The DFT code, phono3py 4.13 and FourPhonon 1.3, with our own scripts for the force constants", "known_error": "In our test of r²SCAN near 300 K on 44 crystals that are bonded in three dimensions, it lay typically 13% above single crystals' measured values and 50% above polycrystals', and one in ten was off by a factor of 2. None of those was a metal or a magnet, or held hydrogen."}, "notes": ["The crystal is taken as perfectly ordered, and any mixing of its elements on one kind of site, as in a solid solution, would usually lower the conductivity, and greatly if their masses differ widely.", "The conductivity is a mean over directions, for the perfect lattice as it is at 0 K, whether or not that survives to this temperature.", "The force constants were fitted to the forces in 142 randomly displaced supercells, with Born charges found by perturbation theory with PBEsol+U, on the crystal as relaxed in that, with a U of 2.4 eV on V.", "The forces are those of the ferromagnetic state that was calculated, at 0 K. Heat that the spins carry is left out, and so is their scattering of phonons. That scattering would lower the lattice's part, above all where the spins are disordered. In our test at 300 K, MnF₂, MnO and MnTe, and NiO and Fe₂O₃ with a U, came out at 0.7 to 1.4 times their measured conductivities, but Cr₂O₃ at 3.4 times.", "The strongest bonds set the cubic forces' share, which says little of a loosely held atom.", "The carriers' medians are weighted by the heat that each mode carries, and that of the free path needn't be the product of the other two. These medians follow whichever modes still carry the heat, so more scattering can raise them.", "Branches are counted from the lowest at each wavevector.", "The phonons' mesh has 315 wavevectors, and a listed mode's share of the heat is that of all its equivalent wavevectors together. The modes nearest Γ also stand for the longer waves that the mesh misses, so their shares, and those of the lowest frequencies, depend on the mesh.", "Tunnelling between branches is in the conductivity, and is left out of the shares of the heat and of the medians.", "An element's sites are numbered in the order in which the structure lists them.", "The heat capacity and the diffusivity too are the vibrations' alone.", "Wavevectors q are in the reciprocal axes of the conventional cell.", "The remaining notes are on the crystal's structure and ground state.", "In our tests on oxides, the gap in r²SCAN with a U missed measured ones by 0.5 eV on average, and was about as often too wide as too narrow.", "r²SCAN+U can choose the wrong magnetic order, or give one to a crystal that really has none."], "values": {"conductivity_W_per_m_K": 5.4, "conductivity_by_axis_W_per_m_K": {"a": 6.2, "b": 5.4, "c": 5.1}, "principal_conductivities_W_per_m_K": [4.4, 5.4, 6.4], "isotopically_pure_conductivity_W_per_m_K": 5.4, "conductivity_in_100_nm_grains_W_per_m_K": 3.4, "conductivity_by_axis_within_one_100_nm_grain_W_per_m_K": {"a": 4.0, "b": 3.3, "c": 3.2}, "frequency_below_which_heat_is_carried_in_100_nm_grains_cm-1": {"50%": 75, "90%": 216}, "percent_of_heat_by_the_lowest_three_branches_in_100_nm_grains": 68, "lattice_thermal_diffusivity_mm2_per_s": 2.4, "isochoric_heat_capacity_MJ_per_m3_K": 2.23, "heat_carriers": {"median_free_path_nm": 54, "median_speed_km_per_s": 3.6, "median_lifetime_ps": 13, "percent_of_heat_capacity_that_carries_half_the_heat": 0.51}, "frequency_below_which_heat_is_carried_cm-1": {"50%": 62, "90%": 159}, "percent_of_heat_by_frequency_cm-1": {"0 to 50": 36, "50 to 75": 27, "75 to 100": 15, "100 to 125": 7, "125 to 150": 4, "150 to 175": 3, "175 to 200": 2, "200 to 225": 1, "225 to 250": 1, "over 250": 5}, "percent_of_heat_by_branch": {"1": 29, "2": 29, "3": 22, "4": 4, "5": 3, "6": 2, "7 to 66": 12}, "modes_that_carry_the_most_heat": [{"branch": 3, "at": "q = (1/9, 0, 0)", "equivalent_wavevectors": 2, "frequency_cm-1": 53, "speed_km_per_s": 6.8, "lifetime_ps": 24, "percent_of_heat": 4.0}, {"branch": 3, "at": "q = (0, 1/5, 0)", "equivalent_wavevectors": 2, "frequency_cm-1": 51, "speed_km_per_s": 5.6, "lifetime_ps": 28, "percent_of_heat": 3.5}, {"branch": 3, "at": "q = (0, 0, 1/7)", "equivalent_wavevectors": 2, "frequency_cm-1": 48, "speed_km_per_s": 6.8, "lifetime_ps": 21, "percent_of_heat": 3.0}, {"branch": 1, "at": "q = (1/9, 0, 0)", "equivalent_wavevectors": 2, "frequency_cm-1": 28, "speed_km_per_s": 3.7, "lifetime_ps": 56, "percent_of_heat": 2.7}, {"branch": 2, "at": "q = (1/9, 1/5, 0)", "equivalent_wavevectors": 4, "frequency_cm-1": 47, "speed_km_per_s": 4.1, "lifetime_ps": 25, "percent_of_heat": 2.6}, {"branch": 2, "at": "q = (0, 1/5, 0)", "equivalent_wavevectors": 2, "frequency_cm-1": 41, "speed_km_per_s": 4.9, "lifetime_ps": 27, "percent_of_heat": 2.6}, {"branch": 2, "at": "q = (1/9, 0, 0)", "equivalent_wavevectors": 2, "frequency_cm-1": 35, "speed_km_per_s": 4.3, "lifetime_ps": 39, "percent_of_heat": 2.5}, {"branch": 1, "at": "q = (0, 1/5, 1/7)", "equivalent_wavevectors": 4, "frequency_cm-1": 38, "speed_km_per_s": 3.4, "lifetime_ps": 36, "percent_of_heat": 2.5}], "heat_capacity_weighted_anharmonic_linewidth_percent_of_frequency": 1.6, "cubic_forces_at_classical_thermal_displacements_percent_of_harmonic": 13, "four_phonon_percent_of_heat_carrying_phonons_scattering": 14, "tunnelling_percent_of_conductivity": 6}, "structure": {"cell": {"a": 4.819, "b": 8.16, "c": 6.989, "beta": 108.83}, "sites": [["Li", "2a", 0.1733, 0, 0.1685], ["V", "2a", 0.2143, 0.359, 0.2275], ["P", "2a", 0.213, 0.0733, 0.5853], ["P", "2a", 0.4025, 0.6798, 0.0244], ["O", "2a", 0.0506, 0.5345, 0.3505], ["O", "2a", 0.1341, 0.1586, 0.3827], ["O", "2a", 0.1885, 0.8229, 0.9809], ["O", "2a", 0.2477, 0.516, 0.0072], ["O", "2a", 0.3898, 0.1819, 0.0999], ["O", "2a", 0.3997, 0.9216, 0.5888], ["O", "2a", 0.4058, 0.2064, 0.7439]], "relaxed_in": "r²SCAN+U (U = 1 eV on V)", "starting_structure": "a calculated one from the Materials Project"}, "ground_state": {"method": "r²SCAN+U", "program": "dft", "energy_above_hull_meV_per_atom": 0, "magnetic_order": "ferromagnetic"}, "notes_on_the_results": {"notes": ["The direction of the lowest principal value lies 18° from the normal to a and b.", "The conductivity would be 18% higher without four-phonon scattering, and unchanged in the relaxation-time approximation.", "Our own correction for the longest sound waves, which phono3py's mesh samples poorly, gives 19% of the conductivity.", "The grains' walls are taken to scatter every phonon. The conductivity in grains includes 0.32 W/(m K) of tunnelling, which was calculated again with the walls' scattering added to the modes' widths. The values by axis within one grain include tunnelling.", "Tunnelling isn't calculated again for the mean values without four-phonon scattering and with one isotope of each element, but is held at 0.32 W/(m K).", "By the fitted force constants, the lowest optical mode at Γ is 99 cm⁻¹, with 61% of its kinetic energy on O (16% on O5 and 11% on O2) and 31% on P (18% on P2 and 14% on P1); and the lowest mode of the waves that double the cell, at q = (0, 0, 1/2), is 64 cm⁻¹, moving the atoms mostly along a, with 52% of its kinetic energy on O (13% on O1), 27% on P (15% on P2 and 12% on P1) and 18% on V. A mode can be low because its atoms are heavy, so these shares needn't show which atom is held most loosely.", "A separate calculation of its harmonic spectrum, by frozen waves, found no imaginary mode at its own wavevectors."]}, "run_times": {"this_property": ["Drawing of randomly displaced supercells: 5 s on 4 vCPUs (AMD EPYC).", "r²SCAN+U single point, 146 runs (spin-polarised): from 23 s (66 atoms, 2×2×2 k-mesh) to 7.0 min (110 atoms, 2×2×2 k-mesh) on 16 vCPUs (AMD EPYC), summing to 2.4 h.", "PBEsol+U single point, 4 runs (22 atoms, spin-polarised): from 11 s (20 k-points, light settings) to 24 s (40 k-points) on 4 vCPUs (AMD EPYC), summing to 64 s.", "PBEsol+U single point (22 atoms, 144 k-points, spin-polarised): 24 s on 16 vCPUs (AMD EPYC).", "PBEsol+U search for the lowest filling of the orbitals, 2 runs (22 atoms, 12 k-points, spin-polarised, light settings): 11 to 90 s each on 4 vCPUs.", "PBEsol+U relaxation (22 atoms, 40 k-points, spin-polarised, 6 steps): 18 s on 16 vCPUs (AMD EPYC).", "PBEsol+U single point with band energies, 3 runs (22 atoms, 144 k-points, spin-polarised): from 25 s (bands at 11 k-points) to 41 s (bands at 110 k-points) on 16 vCPUs (AMD EPYC), summing to 95 s.", "PBEsol+U DFPT permittivity and Born charges with their ground state (22 atoms, 60 k-points, further k-points of its own for the field's response, spin-polarised): 65 s on 16 vCPUs (AMD EPYC).", "phono3py and FourPhonon, phonon Boltzmann transport with three-phonon scattering and randomly sampled four-phonon processes, after a fit of force constants to given forces (22 atoms, 315 three-phonon q-points): 18 min on 16 vCPUs (AMD EPYC).", "Together these used 44 vCPU-hours."]}}